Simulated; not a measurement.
{"fragment": "RhCl3", "formula": "RhCl3", "covered_by": "Rh*, 16 in the cell, or 15.8 a nm²", "face": "RhAl(110)", "about": "Part of a network of reactions for the thermal atomic layer deposition of RhAl on itself. The slab was cut from the crystal at rev-vdW-DF2's lattice (a = 2.990 Å), and is 6.4 Å thick, with its lowest 50% of atoms held and Al and Rh outermost. In rev-vdW-DF2 it had the lowest surface energy of 8 endings of 5 low-index faces that aren't polar, each in its smallest cell, at chemical potentials midway between those of the film's equilibria with its two neighbouring solids. In rev-vdW-DF2's tests of this slab with Cl, CO and an adatom, a finer k-mesh than the energies' moved an energy of adsorption by up to 0.04 eV (2.3%), a wider cell (where the site was the same) by 0.009 eV (0.5%), and more held layers by 0.06 eV (3.7%), where the percentages are of those energies' mean size.", "method": "Plane-wave PAW DFT in our DFT code. rev-vdW-DF2 made the structures and vibrations, from starts that learned potentials proposed, and r²SCAN+rVV10, optB88-vdW and RPBE are single points on those structures. optB88-vdW is close kin to rev-vdW-DF2, so their agreement shows little. RPBE has no dispersion, so it binds large fragments too weakly, to the slab and to each other. A star marks what is adsorbed. Energies are electronic, with no zero-point energy unless they say so. PET-MAD ran with D3 dispersion. The slab is Al32Rh32, with its lowest 32 atoms held, in a cell of 1.01 nm² by 25 Å, with a dipole correction. Its k-mesh is 2×2 shifted for structures and 3×3 for energies, which are extrapolated from a Gaussian smearing of 0.2 eV. Each energy had a search for lower electronic states. rev-vdW-DF2's also tested for a magnet, and the other methods have spin only where it found one. In a bond or a structure the slab's atoms are marked (s) and the layer's (l), and z is from the slab's highest atom under the layer alone. Atoms count as bonded within 1.22 times the sum of their covalent radii plus 0.1 Å, and hollows of different stacking aren't told apart. Wavenumbers are with the slab held still, so by the reduced mass the stretch of a bond to one of its atoms is too low, by up to about half where that atom is much the lighter. The layer is held still too, so the stretch of a heavy atom's bond to one of its light atoms can be several times too low. The layer serves as the surface. Its atoms stay near their places in the lowest arrangement found in which all touch the slab, and none of the slab's moves by over about 1.8 Å. Each energy is taken against that layer alone. Whatever the equation names is added to the whole layer. Whether such a layer would form, or last at a process's temperature, isn't tested here.", "the_layer_alone_in_rev-vdW-DF2": {"copies_by_their_bonds": {"Rh to 1 Al and 2 Rh": 6, "Rh to 2 Al and 1 Rh": 6, "Rh to 2 Al and 2 Rh": 4}, "contacts_of_bonding_length_between_copies": {"Rh–Rh": 44}}, "known_errors": ["Against 9 binding energies of H, O and small molecules on Ru, Rh and Ir, derived from measurements, the mean absolute error was 0.33 eV (29% of the mean size) in rev-vdW-DF2, 0.49 (43%) in r²SCAN+rVV10, 0.33 (29%) in optB88-vdW and 0.29 (25%) in RPBE. In rev-vdW-DF2, all of them were too strong. RPBE's error is mostly that of NH₃ and two alkanes, which it binds too weakly or not at all. In rev-vdW-DF2, 7 differences between them of over 0.2 eV (0.61 on average) were 25% off, and 100% had the right sign. So rev-vdW-DF2 missed our pass mark (0.2 eV and 25%, with differences under 50% off and 85% right in sign). Trends between faces are barely tested. No measured case had a halogen, a precursor or a large ligand, or was on Mo or a compound.", "In all 26 whole reactions that were checked against tabulated enthalpies (of metal halides, carbonyls and RuO₄), all four methods put the way from the gaseous precursor to the film too far uphill, by a mean 1.6 to 1.9 eV a molecule (47% to 57% of the mean size). Their spread doesn't show this error, and how it's shared among the steps is unknown.", "That check is of clean faces. Among spectators only two values were checked, water's binding among O on Ru and CO's barrier to burning among O on Rh (with 0.44 of a layer, against the measured 0.5), and the mean absolute error was 0.18 eV (20% of the mean size) in rev-vdW-DF2, 0.33 (37%) in r²SCAN+rVV10, 0.18 (21%) in optB88-vdW and 0.27 (30%) in RPBE. These are too few for a pass.", "A lower arrangement may exist. A fragment that is no step's reactant has seldom had such a start.", "Of 161 random states and tops on covered faces, a search twice as long from another seed found one lower by over 0.1 eV for 29 (18%), by 1.12 eV at most, and only a higher one for 25. It found one for 1 of the 2 that had none.", "In 14 random cases with no spin in the narrower cells, VASP's r²SCAN+rVV10 gave the saddles' heights over their two ends within 0.008 eV of this program's on average (1.0% of their mean size), and 0.04 eV at worst."], "search": "The learned potential PET-MAD relaxed 112 starts, and then 64 changes to the lowest. The starts brought the free molecule down onto the layer, and as that could bond its centre to the surface, 48 more were docked. Another learned potential relaxed the lowest again, with more starts. DFT relaxed 5 of the proposed structures.", "reaction": "RhCl3(g) → RhCl3*", "its_energy_eV": {"covered": {"rev-vdW-DF2": -5.28, "r²SCAN+rVV10": -5.7, "optB88-vdW": -5.26, "RPBE": -3.46, "range": "2.24 eV, 45% of their mean size (0.44 eV without RPBE)", "signs": "agree"}}, "in_rev-vdW-DF2": {"bonded": "Rh to 3 Rh; Cl to 1 Rh (×2); Cl to 2 Rh", "bonds_to_the_slab_Å": {"Rh1–Rh(l)": [2.5, 2.62, 2.71], "Cl2–Rh(l)": [2.35], "Cl3–Rh(l)": [2.38, 2.56], "Cl4–Rh(l)": [2.34]}, "own_bonds_Å": {"Rh1–Cl2": 2.49, "Rh1–Cl3": 2.36, "Rh1–Cl4": 2.33}, "bader_charge_e": -0.73, "bader_charges_e": {"Rh1": 0.4, "Cl2": -0.39, "Cl3": -0.36, "Cl4": -0.37}, "work_function_eV": {"the_layer_alone": 5.35, "with_it": 5.45}, "wavenumbers_cm-1": "56 64 85 110 130 160 172 193 208 223 238 294", "structure_Å": "Rh1 0.00 0.00 3.98; Cl2 -0.37 2.42 4.48; Cl3 -2.32 -0.41 4.04; Cl4 2.28 0.13 4.41; Rh(l) -0.72 0.78 1.71; Rh(l) 1.90 0.67 2.16; Rh(l) 0.50 -1.81 2.15; Rh(l) -0.49 3.37 2.34; Rh(l) -3.29 0.60 2.11; Rh(l) -2.05 -1.77 1.89"}, "notes": ["So that value says nothing of the layer's effect, and isn't given."], "doubts": ["Some of these results are doubtful; see the notes after them."], "notes_on_the_results": {"doubts": ["RhCl3* moves an atom of the slab or the layer by 1.55 Å, so it doesn't simply lie on the face as that was cut.", "On PET-MAD 84 of 112 starts of RhCl3* broke up, so it may split as it lands. Its state is only the lowest that stayed whole."]}, "run_times": ["a search for a fragment's layers with the learned potential PET-MAD (88 atoms): 1,387 s on 16 vCPUs (AMD EPYC).", "anneals by molecular dynamics, and relaxations with a learned potential, and not DFT (80 atoms): 131 s on one shared H100.", "relaxations with a learned potential, and not DFT, 2 runs (80 to 84 atoms): 2 to 16 s each on one shared H100.", "rev-vdW-DF2 relaxation of a slab in our DFT code, 10 runs (80 to 84 atoms): 70 to 222 s each on 16 vCPUs (AMD EPYC, Intel Xeon).", "rev-vdW-DF2 single point on a slab in our DFT code, with a search for lower electronic states, 4 runs (80 to 84 atoms): 24 to 343 s each on 16 vCPUs (AMD EPYC, Intel Xeon).", "a search for a fragment's poses with the learned potential PET-MAD (84 atoms): 1,020 s on 16 vCPUs (Intel Xeon).", "r²SCAN+rVV10 single point on a slab in our DFT code, with a search for lower electronic states, 2 runs (80 to 84 atoms): 124 to 232 s each on 16 vCPUs (Intel Xeon).", "optB88-vdW single point on a slab in our DFT code, with a search for lower electronic states, 2 runs (80 to 84 atoms): 48 to 135 s each on 16 vCPUs (Intel Xeon).", "RPBE single point on a slab in our DFT code, with a search for lower electronic states, 2 runs (80 to 84 atoms): 63 to 95 s each on 16 vCPUs (AMD EPYC, Intel Xeon).", "rev-vdW-DF2 force constants of an adsorbate by finite differences in our DFT code (84 atoms): 271 s on 16 vCPUs (AMD EPYC)."]}